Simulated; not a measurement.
{"formula": "K3Mo10O30", "space_group": "C2/m", "property": "sound speeds, the Debye temperature, and rough estimates of the thermal conductivity", "method": {"name": "Christoffel's equation for sound, starting from the crystal as relaxed in LAK", "program": "VASP 6.6.1", "in_general": "The elastic constants, from strained cells in the ground state's own method, give the speeds and the Debye temperature. Cahill's model gives the conductivity of a glass, and Slack's formula a rough one for the crystal, with no scattering calculated and the anharmonicity guessed from Poisson's ratio. In our test on 51 measured crystals, with r²SCAN's elastic constants, Slack's was typically off by a factor of 2.6, either way. The ground state's own program gives the stresses. Our own scripts fit the elastic constants to them, and apply the published formulas.", "caveats": ["The ground state's runs didn't search the filling of the open d or f shell, so a state of lower energy, perhaps with a gap, may have been missed."]}, "structure": {"cell": {"a": 18.374, "b": 7.554, "c": 9.994, "beta": 118.25}, "sites": [["K", "2a", 0, 0, 0], ["K", "4i", 0.3122, 0, 0.7764], ["Mo", "4i", 0.2714, 0, 0.3286], ["Mo", "8j", 0.08, 0.2442, 0.4509], ["Mo", "8j", 0.1371, 0.2513, 0.8496], ["O", "4e", 0.25, 0.25, 0], ["O", "4i", 0.0806, 0, 0.4879], ["O", "4i", 0.1409, 0, 0.8306], ["O", "4i", 0.18, 0, 0.1644], ["O", "4i", 0.2463, 0, 0.473], ["O", "4i", 0.345, 0, 0.1868], ["O", "4i", 0.4102, 0, 0.5109], ["O", "8j", 0.0369, 0.2548, 0.6484], ["O", "8j", 0.0887, 0.2792, 0.9554], ["O", "8j", 0.1013, 0.2435, 0.304], ["O", "8j", 0.1861, 0.2596, 0.6562]], "relaxed_in": "LAK", "starting_structure": "a measured one from the Crystallography Open Database"}, "values": {"longitudinal_sound_speed_of_a_polycrystal_in_km/s": null, "shear_sound_speed_of_a_polycrystal_in_km/s": null, "Debye_mean_of_the_sound_speeds_in_km/s": null, "highest_sound_speed_in_any_direction_in_km/s": null, "lowest_sound_speed_in_any_direction_in_km/s": null, "acoustic_impedance_of_a_polycrystal_in_MRayl": null, "Debye_temperature_from_the_elastic_constants_in_K": null, "least_lattice_thermal_conductivity_at_300_K_by_Cahill's_model_in_W/(m_K)": null, "lattice_thermal_conductivity_at_300_K_by_Slack's_formula_in_W/(m_K)": null}, "notes_on_the_results": {"notes": ["Sound, from the elastic constants by VASP's LAK: not settled, since a strained cell's calculation failed."]}, "run_times": {"this_calculation": ["The learned potential PET-OMat, finite-difference Hessian to precondition DFT's relaxation, 6 runs (43 atoms): 16 to 27 s each on 4 vCPUs (AMD EPYC), summing to 2.2 min.", "VASP, LAK relaxation in a fixed cell for the elastic constants, 4 runs (43 atoms, 180 k-points, spin-polarised): from 4.0 h (6 steps) to 4.9 h (7 steps) on 32 vCPUs (AMD EPYC), summing to 18 h.", "VASP, LAK relaxation in a fixed cell for the elastic constants, unfinished (43 atoms, 180 k-points, spin-polarised): 5.0 h on 32 vCPUs (AMD EPYC).", "Together these used 739 vCPU-hours."]}}